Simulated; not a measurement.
{"formula": "BaCe2FeS5", "space_group": "I4/mcm", "property": "a calculation that gave no result", "of": {"calculation": "the phonons' Boltzmann equation", "settings": {"functional": "r2SCAN", "temperature": 300, "grain": 100}}, "method": {"name": "the phonons' Boltzmann equation, for the crystal as relaxed in r²SCAN", "program": "dft"}, "notes": ["The remaining notes are on the crystal's structure and ground state.", "r²SCAN leaves the 4f electron of trivalent Ce at the Fermi level, which can make an insulator a metal. A partly filled 4f shell has several states in r²SCAN, and a calculation can end in one that is up to 0.1 eV per atom above the lowest.", "Beside the open 4f shell of trivalent Ce, Eu or Yb, the gap in r²SCAN usually opens at the 4f levels, and was 4 to 8 times too narrow in our tests on five oxides.", "r²SCAN can choose the wrong magnetic order, or give one to a crystal that really has none."], "caution": "Some of these results are doubtful; see the notes after them.", "structure": {"cell": {"a": 7.925, "c": 13.558}, "sites": [["Ba", "4a", 0, 0, 0.25], ["Ce", "8h", 0.1622, 0.6622, 0], ["Fe", "4b", 0, 0.5, 0.25], ["S", "4c", 0, 0, 0], ["S", "16l", 0.149, 0.649, 0.3638]], "relaxed_in": "r²SCAN", "starting_structure": "a calculated one from the Materials Project"}, "ground_state": {"method": "r²SCAN", "program": "dft", "energy_above_hull_meV_per_atom": 6, "magnetic_order": "ferromagnetic", "kind_of_order_is_decided_in_this_method": false}, "notes_on_the_results": {"notes": ["The conductivity isn't settled, since the fitted force constants miss the cubic forces by 34.8%, where the limit is 25%. That is a failure of the fit, which in a magnet or a metal can come of the electrons changing their state as the atoms move.", "The remaining notes are on the crystal's structure and ground state.", "The magnetic order is undecided, since an order that lay near or below parallel spins in rougher runs has no final run on this structure.", "A distortion to a lower symmetry shifts atoms by up to 0.05 Å, which is averaged out in the structure that is given."]}, "run_times": {"this_calculation": ["Drawing of randomly displaced supercells: 2 s on 4 vCPUs (AMD EPYC).", "r²SCAN single point, 70 runs (spin-polarised): from 98 s (54 atoms, 18 k-points) to 18 min (90 atoms, 18 k-points) on 16 vCPUs (AMD EPYC), summing to 8.2 h.", "PBEsol+U single point, with its SCF unconverged (18 atoms, 3×3×3 k-mesh, spin-polarised): 14 min on 4 vCPUs (AMD EPYC).", "PBEsol+U single point (18 atoms, 3×3×3 k-mesh, spin-polarised): 5.4 min on 16 vCPUs (AMD EPYC).", "PBEsol+U single point, 3 runs (18 atoms, spin-polarised): from 36 s (16 k-points, light settings) to 6.0 min (3×3×3 k-mesh) on 4 vCPUs (AMD EPYC), summing to 7.3 min.", "PBEsol+U search for the lowest filling of the orbitals, 2 runs (18 atoms, 8 k-points, spin-polarised, light settings): 2.2 to 9.1 min each on 4 vCPUs (AMD EPYC).", "PBEsol+U relaxation, 2 runs (18 atoms, spin-polarised): 7.5 min (120 k-points, 2 steps) and 11 min (3×3×3 k-mesh, 11 steps) on 16 vCPUs (AMD EPYC).", "PBEsol+U single point with band energies, 2 runs (18 atoms, 120 k-points, spin-polarised): 86 s (bands at 45 k-points) and 1.9 min (bands at 35 k-points) on 16 vCPUs (AMD EPYC).", "PBEsol+U DFPT permittivity and Born charges with their ground state (18 atoms, 60 k-points, 576-point k-mesh for the field's response in a reduced basis, spin-polarised): 31 min on 32 vCPUs (AMD EPYC).", "phono3py, harmonic phonons, after a fit of force constants to given forces (18 atoms, 490 q-points): 30 s on 16 vCPUs (AMD EPYC).", "Together these used 157 vCPU-hours."]}}